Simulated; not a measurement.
{"formula": "NiPtS4", "space_group": "P2/m", "property": "lattice thermal conductivity", "of": {"temperature_K": 600}, "method": {"name": "the phonons' Boltzmann equation with three-phonon, four-phonon and isotope scattering but none by electrons, and wave-like tunnelling between branches, on forces from r²SCAN+rVV10", "program": "The DFT code, phono3py 4.13 and FourPhonon 1.3, with our own scripts for the force constants", "known_error": "In our test of r²SCAN+rVV10 near 300 K on 14 crystals of layers or chains, and none of molecules, it was typically a factor of 1.4 from the measured value, and mostly too high. None of those was a metal or a magnet, or held hydrogen."}, "notes": ["Ni and Pt are ordered here on sites with like surroundings, over which a real sample may mix them at random. The conductivity is the ordered model's. Scattering by disorder is left out, so the disordered alloy's may be several times lower, above all where it mixes unlike masses.", "The conductivity is a mean over directions, for the perfect lattice as it is at 0 K, whether or not that survives to this temperature.", "The force constants were fitted to the forces in 244 randomly displaced supercells, without the long-range forces of Born charges, which need a gap.", "Across weak bonds the value is the least sure: in three layered crystals, other random supercells moved it by 11 to 24%, and the ratio of the best direction to the worst by up to 37%.", "The strongest bonds set the cubic forces' share, which says little of a loosely held atom.", "The carriers' medians are weighted by the heat that each mode carries, and that of the free path needn't be the product of the other two. These medians follow whichever modes still carry the heat, so more scattering can raise them.", "The carriers' speed along a direction is only its part that way, and the figures that name no direction are of the mean.", "Branches are counted from the lowest at each wavevector.", "The phonons' mesh has 2,057 wavevectors, and a listed mode's share of the heat is that of all its equivalent wavevectors together. The modes nearest Γ also stand for the longer waves that the mesh misses, so their shares, and those of the lowest frequencies, depend on the mesh.", "The grains' walls are taken to scatter every phonon. The values by axis within one grain include tunnelling.", "An element's sites are numbered in the order in which the structure lists them.", "The heat capacity and the diffusivity too are the vibrations' alone.", "The supercells' electrons are smeared by 0.2 eV, which weakens any anomaly that comes from the Fermi surface.", "Wavevectors q are in the reciprocal axes of the conventional cell.", "The values leave out spin–orbit coupling."], "caution": "The crystal's structure or ground state is in some doubt; see the notes after the results.", "values": {"conductivity_W_per_m_K": 25, "conductivity_by_axis_W_per_m_K": {"a": 30, "b": 45, "c": 4.2}, "principal_conductivities_W_per_m_K": [1.2, 30, 45], "isotopically_pure_conductivity_W_per_m_K": 26, "conductivity_in_100_nm_grains_W_per_m_K": 14, "conductivity_by_axis_within_one_100_nm_grain_W_per_m_K": {"a": 16, "b": 24, "c": 2.3}, "frequency_below_which_heat_is_carried_in_100_nm_grains_cm-1": {"50%": 93, "90%": 176}, "percent_of_heat_by_the_lowest_three_branches_in_100_nm_grains": 70, "lattice_thermal_diffusivity_mm2_per_s": 12, "isochoric_heat_capacity_MJ_per_m3_K": 2.15, "heat_carriers": {"median_free_path_nm": 77, "median_speed_km_per_s": 3.2, "median_lifetime_ps": 21, "percent_of_heat_capacity_that_carries_half_the_heat": 2.8}, "heat_carriers_along_the_best_direction": {"median_speed_km_per_s": 2.9, "median_lifetime_ps": 20, "percent_of_heat_capacity_that_carries_half_the_heat": 2.3}, "heat_carriers_along_the_worst_direction": {"median_speed_km_per_s": 1.1, "median_lifetime_ps": 32, "percent_of_heat_capacity_that_carries_half_the_heat": 0.23}, "frequency_below_which_heat_is_carried_cm-1": {"50%": 79, "90%": 148}, "percent_of_heat_by_frequency_cm-1": {"0 to 20": 4, "20 to 40": 16, "40 to 60": 15, "60 to 80": 17, "80 to 100": 17, "100 to 120": 11, "120 to 140": 8, "140 to 160": 4, "160 to 180": 2, "180 to 200": 2, "over 200": 4}, "percent_of_heat_by_branch": {"1": 14, "2": 27, "3": 39, "4": 9, "5": 7, "6": 3, "7 to 18": 2}, "modes_that_carry_the_most_heat": [{"branch": 3, "at": "q = (0, 1/17, 1/11)", "equivalent_wavevectors": 4, "frequency_cm-1": 32, "speed_km_per_s": 5.1, "lifetime_ps": 120, "percent_of_heat": 1.7}, {"branch": 3, "at": "q = (0, 1/17, 0)", "equivalent_wavevectors": 2, "frequency_cm-1": 31, "speed_km_per_s": 5.3, "lifetime_ps": 160, "percent_of_heat": 1.5}, {"branch": 3, "at": "q = (1/11, 0, 0)", "equivalent_wavevectors": 2, "frequency_cm-1": 29, "speed_km_per_s": 5.5, "lifetime_ps": 160, "percent_of_heat": 1.4}, {"branch": 3, "at": "q = (1/11, 0, −1/11)", "equivalent_wavevectors": 2, "frequency_cm-1": 29, "speed_km_per_s": 5.5, "lifetime_ps": 140, "percent_of_heat": 1.3}, {"branch": 3, "at": "q = (1/11, 1/17, 0)", "equivalent_wavevectors": 4, "frequency_cm-1": 42, "speed_km_per_s": 5.4, "lifetime_ps": 79, "percent_of_heat": 1.2}, {"branch": 3, "at": "q = (1/11, 1/17, −1/11)", "equivalent_wavevectors": 4, "frequency_cm-1": 43, "speed_km_per_s": 5.4, "lifetime_ps": 76, "percent_of_heat": 1.1}, {"branch": 3, "at": "q = (1/11, 1/17, 1/11)", "equivalent_wavevectors": 4, "frequency_cm-1": 43, "speed_km_per_s": 5.2, "lifetime_ps": 68, "percent_of_heat": 0.8}, {"branch": 2, "at": "q = (0, 1/17, 1/11)", "equivalent_wavevectors": 4, "frequency_cm-1": 20, "speed_km_per_s": 3.2, "lifetime_ps": 130, "percent_of_heat": 0.7}], "heat_capacity_weighted_anharmonic_linewidth_percent_of_frequency": 0.75, "cubic_forces_at_classical_thermal_displacements_percent_of_harmonic": 20, "four_phonon_percent_of_heat_carrying_phonons_scattering": 9, "tunnelling_percent_of_conductivity": 0}, "structure": {"cell": {"a": 5.929, "b": 3.426, "c": 5.8, "beta": 108.96}, "sites": [["Ni", "1a", 0, 0, 0], ["Pt", "1e", 0.5, 0.5, 0], ["S", "2m", 0.2484, 0, 0.7742], ["S", "2n", 0.2226, 0.5, 0.2168]], "relaxed_in": "r²SCAN+rVV10", "starting_structure": "a calculated one from the Alexandria database"}, "ground_state": {"method": "r²SCAN+rVV10", "program": "dft", "energy_above_hull_meV_per_atom": 84, "magnetic_order": "none"}, "notes_on_the_results": {"notes": ["The direction of the lowest principal value lies along the normal to a and b.", "In r²SCAN+rVV10 the crystal has no gap, or one of under 0.1 eV. Heat that electrons carry, which is most of a good metal's, is left out, and so is their scattering of phonons. In our test, InAs, InSb and black phosphorus, whose calculated gaps are under 0.1 eV, came within 13% of their measured conductivities. Cu, TiC and θ-TaN came within 15% of the lattice's part in published calculations that have that scattering, but W was 4 times as high. Al was about 2 to 3.5 times as high as published even without it. TiN, HfN, TaC and NbC, which were checked for their high values, were 4 to 9 times as high as published lattice parts.", "The conductivity would be 15% higher without four-phonon scattering, and 15% lower in the relaxation-time approximation.", "Our own correction for the longest sound waves, which phono3py's mesh samples poorly, gives 6% of the conductivity.", "By the fitted force constants, the lowest optical mode at Γ is 128 cm⁻¹, with 38% of its kinetic energy on S (29% on S2), 33% on Ni and 30% on Pt; and the lowest mode of the waves that double the cell, at q = (0, 0, 1/2), is 20 cm⁻¹, moving the atoms mostly along a, with 51% of its kinetic energy on Pt, 33% on S (17% on S2 and 16% on S1) and 15% on Ni. Under 40 cm⁻¹ the fit can be off by tens of cm⁻¹, and can hide a weak instability. A mode can be low because its atoms are heavy, so these shares needn't show which atom is held most loosely.", "A separate calculation of its harmonic spectrum, by frozen waves, found no imaginary mode at its own wavevectors.", "The remaining notes are on the crystal's structure and ground state.", "The ground state's bands, in r²SCAN+rVV10, touch or overlap only slightly, and that functional can close a real gap."]}, "run_times": {"this_property": ["Drawing of randomly displaced supercells: 1 s on 4 vCPUs (AMD EPYC).", "r²SCAN+rVV10 single point, 248 runs: from 5 s (18 atoms, 4×4×4 k-mesh) to 30 s (30 atoms, 36 k-points) on 16 vCPUs, summing to 48 min.", "phono3py and FourPhonon, phonon Boltzmann transport with three-phonon scattering and randomly sampled four-phonon processes, after a fit of force constants to given forces (6 atoms, 2,057 three-phonon q-points): 7.6 min on 16 vCPUs (Intel Xeon).", "Together these used 15 vCPU-hours."]}}